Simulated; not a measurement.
{"formula": "NbNi2Ir", "space_group": "Cmcm", "property": "optical response and colour of a metal", "method": {"name": "r²SCAN", "program": "dft", "known_error": "In our tests on 21 metals, its reflectance near 633 nm missed the measured one by 4 percentage points in the median, but by 19 to 28 in copper, TiN and AuAl₂, and in an earlier test by 38 in VN."}, "notes": ["The spectrum is that of independent particles, without local fields or spin–orbit coupling. The free electrons' damping isn't calculated, but taken as 0.1 eV. The transitions between bands are smeared by 0.1 eV, and their lifetimes, which would smooth peaks and dips, are left out.", "A reflectance is a flat surface's at normal incidence, and the colour is that of its mirror reflection in daylight. They and ε are means over polarisations. The film is free-standing and has that mean ε, and the sunlight is AM1.5G. The sphere is far smaller than the wavelength, and a value for a range is a mean over photon energy.", "The lowest plasmon is taken as the first energy at which ε₁ rises through zero with an ε₂ under 2, or under 5 if that zero is sharp. The strongest peak of energy loss can lie far higher. Over 8 eV ε₁ often grazes zero, so the plasmon can be many eV wide, and another zero could have counted. Its energy hasn't been tested against measurement."], "values": {"unscreened_plasma_energy_of_free_electrons_eV": 2.34, "least_unscreened_plasma_energy_over_polarisations_eV": 2.19, "polarisation_of_plasmon_and_onset": "along c", "lowest_plasmon_eV": 15.44, "interband_onset_eV": null, "reflectance_percent": {"450 nm": 64, "550 nm": 61, "633 nm": 63, "650 nm": 63}, "permittivity_at_633_nm": {"ε1": 9.8, "ε2": 41}, "interband_ε2": {"0.5 eV": 42, "0.75 eV": 38, "1 eV": 48, "1.25 eV": 52, "1.5 eV": 48, "2 eV": 41, "3 eV": 28, "5 eV": 11}, "colour_CIELAB": {"L*": 83, "a*": 1, "b*": -1, "C*": 2}, "sunlight_absorbed_by_an_opaque_piece_percent": 37, "daylight_through_a_10_nm_film_percent": 10, "width_of_hyperbolic_range_eV": 0.0, "absorption_of_a_small_sphere_in_water_um2_per_um3": {"400 to 700 nm": 7.3, "700 to 1350 nm": 2.2}, "mean_interband_ε2_from_800_to_2500_nm": 46}, "structure": {"cell": {"a": 5.306, "b": 9.175, "c": 4.287}, "sites": [["Nb", "4c", 0, 0.1677, 0.25], ["Ni", "8g", 0.2491, 0.4222, 0.25], ["Ir", "4c", 0, 0.661, 0.25]], "relaxed_in": "r²SCAN", "starting_structure": "a calculated one from the Open Quantum Materials Database"}, "ground_state": {"method": "r²SCAN", "program": "dft", "energy_above_hull_meV_per_atom": 0, "magnetic_order": "none"}, "notes_on_the_results": {"notes": ["The free electrons' plasma energy is 2.34 eV (2.2 along a, 2.4 along b and 2.5 along c). The plasmon is given for light polarised along c, where the crystal conducts best. That polarisation's ε₁ first rises through zero at 0.29 eV, but with an ε₂ of 90 that is too damped to count as a plasmon. The lowest zero that is sharp, or has little loss, is the plasmon at 15.44 eV.", "Up to 8 eV, the mean ε₂ of the transitions between bands has a local peak of 52 at 1.3 eV. For light polarised along c, the ε₂ of the transitions between bands is already over 1 at 0.3 eV, the lowest energy that is looked at, so no onset is given. A clear window, in which it stays under 1 just above the plasmon, is looked for only where the plasmon lies under 5 eV.", "At 633 nm, by axis, ε is 16 + 48i along a, 17 + 40i along b and −3.8 + 36i along c. Depending on the polarisation, it reflects 63% along a, 61% along b and 64% along c, a contrast of 4 points by the unrounded values.", "The absorption of a small sphere of it in water has no strong, clear peak between 0.5 and 5 eV, but rises to 45 μm² per μm³ by 5 eV. The sphere's plasmon needs ε₁ near −3.5 and a small ε₂.", "From 1.77 eV to 2.21 eV, ε₁ is negative for one polarisation and positive for another, and that is the widest of several such stretches. But to count as hyperbolic it has to be larger in size than ε₂ in both, and no such range is 0.05 eV wide. Within that stretch it comes nearest at 2.04 eV, where ε is 11 + 48i along a, 17 + 42i along b and −4.0 + 32i along c."]}, "run_times": {"this_property": ["r²SCAN single point with independent-particle optics (8 atoms, 576 k-points, 74 empty bands, k·p interpolation between the k-points): 94 min on 4 vCPUs (Intel Xeon)."]}}